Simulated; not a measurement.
{"formula": "Sc5Cu2", "space_group": "C2/c", "property": "Bader charges", "method": {"name": "r²SCAN, with Bader's analysis of the density", "program": "our DFT code", "known_error": "In our tests on over 100 crystals, our DFT code's and VASP's mean charges of an element differed by 0.01 e in the median, and by about 0.3 e at most, in perchlorates, where our DFT code's match a calculation with all the electrons."}, "notes": ["Sites are numbered by element in the order of the structure's list, and are given only where an element's atoms differ by 0.05 e or more.", "A Bader charge is not an oxidation state: in a salt it's usually smaller, and in an alloy it also counts how the atoms share the space.", "Our own script averages the atoms' charges, and gives any maximum of the density on a bond between two like atoms of a non-metal or metalloid to those atoms.", "Electrons between the atoms, as in an electride, count as an atom's unless the density has a maximum there."], "structure": {"cell": {"a": 15.011, "b": 6.188, "c": 6.237, "beta": 94.01}, "sites": [["Sc", "4e", 0, 0.0371, 0.25], ["Sc", "8f", 0.094, 0.3723, 0.9581], ["Sc", "8f", 0.2226, 0.0447, 0.2883], ["Cu", "8f", 0.1106, 0.2243, 0.5384]], "relaxed_in": "r²SCAN", "starting_structure": "a calculated one from the Alexandria database"}, "values": {"mean_charges_e": {"Sc": 1.19, "Cu": -2.78}, "charges_of_unlike_sites_e": {"Sc1": 1.26, "Sc2": 1.24, "Sc3": 1.11}, "mean_basin_volumes_Å3": {"Sc": 14.9, "Cu": 33.3}, "electrons_outside_the_atoms_per_formula_unit": 0.4}, "ground_state": {"method": "r²SCAN", "program": "our DFT code", "energy_above_hull_meV_per_atom": 42, "magnetic_order": "none"}, "notes_on_the_results": {"notes": ["The density has maxima away from the nuclei, whose 0.40 electrons per formula unit belong to no atom.", "The basins leave out 2% of the cell, where the density is under 0.001 electrons per bohr³ or belongs to no atom."]}, "run_times": {"this_property": ["Our DFT code, r²SCAN single point with Bader charges (14 atoms, 320 k-points): 22 s on 16 vCPUs (AMD EPYC)."]}}